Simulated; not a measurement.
{"formula": "Zr5InSb2", "space_group": "I4/mcm", "property": "relaxed structure and formation energy", "method": {"name": "r²SCAN", "program": "dft", "known_error": "On compounds other than oxides and halides in our tests, it missed measured formation enthalpies by 0.06 eV per atom and volumes by 1.6% on average. Its competing phases and elements may have used any of our builds. Put on one zero, their energies agreed within 0.13 meV per atom in nine of ten, but about one magnetic run in fifty ended in another state."}, "notes": ["A learned potential took the relaxation's first steps, and DFT finished it. No distortion of lower symmetry was looked for, except any that an order of spins or orbitals brings, so the crystal may be unstable against one.", "The values with spin–orbit coupling rest on a further run, with no atom moved. All the others leave it out.", "The hull is built from a list of measured and predicted phases of these elements, in the same method. Most of those were relaxed by a learned potential and then loosely by DFT, which in a few left the potential's cell as it was.", "In our tests the cohesive energies of 22 transition metals missed by 0.4 eV per atom on average, and a compound carries its elements' errors in proportion.", "The states at the Fermi level are averaged over about 0.1 eV.", "A label such as Zr1 counts that element's sites, in the structure's order.", "The formation energy is relative to ω-Zr (lower in r²SCAN than its usual form), tetragonal In and rhombohedral Sb.", "Our list of phases has no other structure of this formula, so none was compared."], "structure": {"cell": {"a": 11.234, "c": 5.658}, "sites": [["Zr", "4b", 0, 0.5, 0.25], ["Zr", "16k", 0.0778, 0.2226, 0], ["In", "4a", 0, 0, 0.25], ["Sb", "8h", 0.1632, 0.6632, 0]], "relaxed_in": "r²SCAN", "before_relaxation": {"source": "a guess, made by putting other elements into another crystal's structure, and relaxing or resizing it with learned potentials", "space_group": "I4/mcm", "cell": {"a": 11.27, "c": 5.603}, "sites": [["Zr", "4b", 0, 0.5, 0.25], ["Zr", "16k", 0.0777, 0.2225, 0], ["In", "4a", 0, 0, 0.25], ["Sb", "8h", 0.1633, 0.6633, 0]]}}, "values": {"formation_energy_eV_per_atom": -0.691, "energy_above_hull_meV_per_atom": 0, "cohesive_energy_eV_per_atom": 5.18, "band_gap_eV": 0.0, "states_at_fermi_level_per_eV_per_atom": 0.55, "unenhanced_sommerfeld_coefficient_mJ_per_K2_per_mol_of_atoms": 1.31, "density_g_per_cm3": 7.58, "volume_Å3_per_atom": 22.32, "magnetic_order": "none", "formation_energy_with_spin_orbit_eV_per_atom": -0.692, "band_gap_with_spin_orbit_eV": 0.0, "states_at_fermi_level_with_spin_orbit_per_eV_per_atom": 0.56, "dimensions_of_bonding": 3, "is_polar": false, "nearest_neighbours_Å": {"In–In": 2.83, "Zr–Zr": 2.83, "Zr–Sb": 2.95}, "neighbours": {"Zr1": "10 Zr (2 at 2.83 and 8 at 3.53 Å) and 4 Sb at 2.95 Å", "Zr2": "4 Sb (1 at 2.98, 1 at 3.00 and 2 at 3.25 Å), 2 In at 3.00 Å and 9 Zr at 3.17 to 3.75 Å", "In": "2 In at 2.83 Å and 8 Zr at 3.00 Å", "Sb": "10 Zr at 2.95 to 3.25 Å"}, "shortest_distances_of_other_pairs_Å": {"Sb–Sb": 3.95}, "lowest_mixture_of_other_formulas": [{"formula": "Zr2Sb", "space_group": "I4/mmm", "share_of_atoms": 0.75, "formation_energy_eV_per_atom": -0.745, "structure_is_from": "the Materials Project"}, {"formula": "ZrIn", "space_group": "P4/mmm", "share_of_atoms": 0.25, "formation_energy_eV_per_atom": -0.434, "structure_is_from": "the Materials Project"}], "energy_above_that_mixture_meV_per_atom": -24}, "notes_on_the_results": {"notes": ["The relaxed crystal is itself among the listed phases, one built by analogy with a form of Ti₅InSb₂.", "No lower state came from starting with parallel spins. The first, coarse run had moments, which died in the relaxation."]}, "run_times": {"relaxation_and_ground_state": ["The learned potential PET-MAD, first guess at the structure, which DFT may not use (16 atoms): 14 s on 4 vCPUs (AMD EPYC).", "r²SCAN single point, 2 runs (16 atoms): 14 s (160 k-points, light settings) and 16 s (24 k-points, spin-polarised) on 4 vCPUs (AMD EPYC).", "r²SCAN single point, 3 runs (16 atoms): from 9 s (320 k-points) to 12 s (160 k-points, spin-polarised, light settings) on 16 vCPUs (AMD EPYC), summing to 32 s.", "r²SCAN relaxation, 2 runs (16 atoms, 160 k-points, spin-polarised, 5 steps): 28 to 29 s each on 16 vCPUs (AMD EPYC).", "r²SCAN single point with band energies (16 atoms, 160 k-points, bands at 82 k-points): 19 s on 16 vCPUs (AMD EPYC).", "r²SCAN single point with density of states (16 atoms, 81 k-points, 648-point k-mesh for the density of states): 13 s on 16 vCPUs (AMD EPYC).", "r²SCAN+SOC single point with density of states (16 atoms, 81 k-points, 648-point k-mesh for the density of states): 43 s on 16 vCPUs (AMD EPYC).", "Together these used 47 vCPU-minutes."]}}